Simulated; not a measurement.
{"formula": "ZnGa2Se4", "space_group": "P-42m", "property": "point defect", "of": {"defect": "Ga on Zn's site"}, "method": {"name": "DD-RSH-CAM supercell at one k-point, with the atoms held where r²SCAN left them after a search in PBEsol, and corrected for its size", "program": "VASP 6.6.1, with our DFT code for the band gap and the permittivities, and pydefect 0.10.1 for the correction"}, "notes": ["Charges from +1 to −1 were calculated, in a supercell of 56 atoms whose images lie 11.3 Å apart. There, at one mean-value k-point, away from Γ, VASP relaxed eleven defect structures with PBEsol, and then, with r²SCAN, the best at each charge that the defect held. A relaxation stops, often at its first step in the second functional, once it is predicted to gain under 4 meV more in the first or 8 meV in the second, and that gain is counted. One that runs out of steps may have up to 50 meV left. The size correction (after Kumagai and Oba) uses a static permittivity of 9.9 to 10.2 by axis.", "Only the nearest neighbours are listed, so longer bonds may be left out.", "A shallow level's depth isn't the hybrid's own, since the model takes its mass and permittivity from the study in r²SCAN.", "The remaining notes are on the crystal's structure and ground state.", "The gap in r²SCAN is typically 20 to 30% too narrow, by our tests."], "caution": "The crystal's structure or ground state is in some doubt; see the notes after the results.", "values": {"host_band_gap_eV": 2.6, "stable_charges": [1, 0], "transition_levels": [{"charges": "+1/0", "above_valence_band_eV": 2.58, "below_conduction_band_eV": 0.02, "kind": "shallow donor"}]}, "structure": {"cell": {"a": 5.463, "c": 5.635}, "sites": [["Zn", "1a", 0, 0, 0], ["Ga", "2f", 0.5, 0, 0.5], ["Se", "4n", 0.2659, 0.2659, 0.2394]], "relaxed_in": "r²SCAN", "starting_structure": "a calculated one from the Alexandria database"}, "ground_state": {"method": "r²SCAN", "program": "our DFT code", "energy_above_hull_meV_per_atom": 9, "magnetic_order": "none"}, "notes_on_the_results": {"notes": ["VASP then ran DD-RSH-CAM on three of the defect's structures and on the perfect cell, with the atoms held. Those are the states that were stable in r²SCAN or might become so, and the hybrid hasn't tested any other charge. The valence-band top is the perfect cell's highest level, moved by r²SCAN's step from its k-point to the true top, and the gap of 2.6 eV is DD-RSH-CAM's by our DFT code. DD-RSH-CAM's share of exact exchange falls from 100% at short range to 15% at long range, which is the inverse of the crystal's electronic permittivity, and is half way between at 0.4 Å.", "As the Fermi level rises through the gap, the defect's charge goes from +1 to 0. (+1/0) is shallow: no deeper state of its electron was found, and a hydrogen-like model with a calculated band mass of 0.17 free-electron masses binds it by roughly 0.023 eV. No negative state was found to be stable in the gap (though the crossing (+1/−1) lies only 0.28 eV inside the conduction band).", "Counting from the valence-band top, the study from r²SCAN's energies, in HSE06's gap of 2.2 eV, has (+1/0) shallow, about 0.023 eV from the conduction-band bottom by a hydrogen-like model.", "At a charge of +1, it has 4 Se at 2.45 Å, where Zn had 4 Se at 2.46 Å.", "In DD-RSH-CAM some of the charge is in a band at a charge of 0, so that state is left out.", "These further numbers aren't settled. A state at a charge of 0 isn't counted, since some of the charge is in a band. If it is counted, then by DD-RSH-CAM's own states, at +1, 0 and −1, (+1/0) lies 0.31 eV inside the conduction band. The energy of so spread an electron depends on the cell. At its one k-point, the perfect crystal's lowest empty level lies 0.76 eV above the conduction-band bottom, and the electron gains up to 0.24 eV by exchange with itself.", "The remaining notes are on the crystal's structure and ground state.", "The crystal lies 9 meV per atom above another structure of this formula, one from the Materials Project in space group I-4."], "on_the_method": {"known_error": "This sort of defect wasn't checked systematically, but donors' levels deeper than 0.1 eV were 0.4 eV from measured ones on average, and anion vacancies' 0.2 eV."}}, "run_times": {"this_property": ["Our DFT code, r²SCAN DFPT permittivity and Born charges with their ground state (7 atoms, 5×5×5 k-mesh, further k-points of its own for the field's response): 19 s on 16 vCPUs (AMD EPYC).", "Our DFT code, RPA@r²SCAN dielectric matrix at one q-point with its ground state (7 atoms, 2 k-points, 702 empty bands, 150 eV screening cutoff): 9 s on 16 vCPUs (Intel Xeon).", "Our DFT code, DD-RSH-CAM single point (7 atoms, 54 k-points): 13 s on 16 vCPUs (AMD EPYC).", "Our DFT code, DD-RSH-CAM's screened stand-in single point with band energies, 2 runs (7 atoms, 54 k-points, bands at 1 k-point): 44 to 45 s each on 16 vCPUs (Intel Xeon).", "Our DFT code, r²SCAN single point (7 atoms, 54 k-points): 7 s on 4 vCPUs (Intel Xeon).", "Our DFT code, HSE06 single point with band energies, 2 runs (7 atoms, 54 k-points, bands at 1 k-point): 20 to 42 s each on 16 vCPUs.", "Our DFT code, r²SCAN single point with band energies (7 atoms, 108 k-points, bands at 4 k-points): 8 s on 4 vCPUs (Intel Xeon).", "Our DFT code, r²SCAN DFPT Γ-point phonons, permittivity and Born charges with their ground state (7 atoms, 5×5×5 k-mesh, further k-points of its own for the field's response): 29 s on 16 vCPUs (AMD EPYC).", "pydefect, finite-size charge corrections, 15 runs: 1 to 3 s each on 4 vCPUs, summing to 30 s.", "Its runs, timed or not, include those on the perfect crystal, and the semilocal search for the defect's structures."]}}